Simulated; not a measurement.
{"formula": "Y5Sb4Se", "space_group": "I4/mmm", "property": "orbital make-up of the electronic states", "method": {"name": "r²SCAN+rVV10, with Löwdin's projections of the states", "program": "our DFT code", "known_error": "In our tests on 61 crystals, our DFT code and VASP agreed within 0.05 eV on a centre and 1 point on a share nine times in ten, but another choice of orbitals often changes a share by 10 to 60% of itself, and typically moves a centre by 0.1 eV, or by 0.3 for an early metal's d and 0.7 for a metal's p."}, "notes": ["Our DFT code projects the states on free atoms' orbitals, made orthogonal by Löwdin's method, and our own script averages over energy, so counts and shares are approximate.", "A shell's centre is the mean energy of the middle 80% of its filled states, over all its element's atoms, and its marks are the means around their 10% and 90% points. Its count includes its share of the bonds, so a formally empty shell has one too.", "Energies are from the Fermi level, and states are counted down to −17 eV. A shell may have gaps between its marks, so its centre is a mean and needn't be a level. Weight in a distant band can pull a mark far out, and the centre too.", "Densities of states are of both spins, and are converged to about 5%, except beside narrow peaks and in dips. Those at the Fermi level are averaged over about 0.1 eV, so beside a steep edge they take in its tail.", "The rest of the states lies in shells that aren't named, such as most elements' outer s, or in no orbital, as between the atoms. Most metals' empty p shells aren't projected on, so their neighbours' counts and shares take in part of that weight.", "The d shell of Y is wide enough to take in part of the neighbours' states, so its weight in the filled states and at the Fermi level can be too high.", "These states are calculated without spin–orbit coupling, which would split Sb 5p and Se 4p."], "structure": {"cell": {"a": 4.32, "c": 30.469}, "sites": [["Y", "2a", 0, 0, 0], ["Y", "4e", 0, 0, 0.2003], ["Y", "4e", 0, 0, 0.4025], ["Sb", "4e", 0, 0, 0.0983], ["Sb", "4e", 0, 0, 0.3016], ["Se", "2b", 0, 0, 0.5]], "relaxed_in": "r²SCAN+rVV10", "starting_structure": "a calculated one from the Alexandria database"}, "values": {"filled_shells": {"Y 4d": {"electrons_per_atom": 2.0, "centre_eV": -3.13, "lower_mark_eV": null, "upper_mark_eV": -1.1}, "Sb 5s": {"electrons_per_atom": 1.5, "centre_eV": -9.6, "lower_mark_eV": -10.2, "upper_mark_eV": -8.7}, "Sb 5p": {"electrons_per_atom": 3.9, "centre_eV": -2.72, "lower_mark_eV": -4.1, "upper_mark_eV": -1.6}, "Se 4p": {"electrons_per_atom": 4.7, "centre_eV": -4.73, "lower_mark_eV": -5.4, "upper_mark_eV": -3.5}}, "states_at_the_fermi_level_per_eV_per_atom": 0.22, "mean_states_per_eV_per_atom_in_ranges_from_the_fermi_level": {"−1.5 to 0 eV": 0.17, "−0.3 to 0 eV": 0.18, "0 to 0.3 eV": 0.26, "0 to 1.5 eV": 0.49}, "shares_at_the_fermi_level_percent": {"Y 4d": 79, "Sb 5p": 14, "Se 4p": 2, "the rest": 5}, "states_at_the_fermi_level_per_eV_per_atom_of_its_element": {"Y 4d": 0.35, "Sb 5s": 0.002, "Sb 5p": 0.076, "Se 4p": 0.044}}, "ground_state": {"method": "r²SCAN+rVV10", "program": "our DFT code", "energy_above_hull_meV_per_atom": 15, "magnetic_order": "none"}, "notes_on_the_results": {"notes": ["Part of Y 4d lies far down, among the s bands, which pull its lower mark down to −8.2 eV, so that isn't given as a value.", "Within 1.5 eV of the Fermi level the density of states, per eV and atom and averaged over about 0.1 eV, is highest (0.87) at the upper end of that range. Within 1.5 eV of the Fermi level it is lowest (0.087) at −0.70 eV.", "The remaining notes are on the crystal's structure and ground state.", "Another structure of this formula, one from Alexandria in space group Immm, lies 11 meV per atom below the crystal."]}, "run_times": {"this_property": ["Our DFT code, r²SCAN+rVV10 single point with density of states (10 atoms, 8×8×8 k-mesh, 15×15×15 k-mesh for the density of states): 37 s on 16 vCPUs (Intel Xeon)."]}}